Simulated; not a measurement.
{"formula": "Na4PdPtH4", "space_group": "P4/mmm", "property": "Bader charges", "method": {"name": "r²SCAN, with Bader's analysis of the density", "program": "our DFT code", "known_error": "In our tests on over 100 crystals, our DFT code's and VASP's mean charges of an element differed by 0.01 e in the median, and by about 0.3 e at most, in perchlorates, where our DFT code's match a calculation with all the electrons."}, "notes": ["Sites are numbered by element in the order of the structure's list, and are given only where an element's atoms differ by 0.05 e or more.", "A Bader charge is not an oxidation state: in a salt it's usually smaller, and in an alloy it also counts how the atoms share the space.", "Our own script averages the atoms' charges, and gives any maximum of the density on a bond between two like atoms of a non-metal or metalloid to those atoms.", "Electrons between the atoms, as in an electride, count as an atom's unless the density has a maximum there.", "The values leave out spin–orbit coupling."], "values": {"mean_charges_e": {"Na": 0.82, "Pd": -0.58, "Pt": -0.73, "H": -0.49}, "charges_of_unlike_sites_e": {"H1": -0.53, "H2": -0.46}, "mean_basin_volumes_Å3": {"Na": 9.4, "Pd": 27.4, "Pt": 28.6, "H": 12.0}}, "structure": {"cell": {"a": 3.57, "c": 11.109}, "sites": [["Na", "2g", 0, 0, 0.3654], ["Na", "2h", 0.5, 0.5, 0.1406], ["Pd", "1a", 0, 0, 0], ["Pt", "1d", 0.5, 0.5, 0.5], ["H", "2g", 0, 0, 0.1516], ["H", "2h", 0.5, 0.5, 0.3506]], "relaxed_in": "r²SCAN", "starting_structure": "a calculated one from the Materials Project"}, "ground_state": {"method": "r²SCAN", "program": "our DFT code", "energy_above_hull_meV_per_atom": 1, "magnetic_order": "none"}, "run_times": {"this_property": ["Our DFT code, r²SCAN single point with Bader charges (10 atoms, 588 k-points): 24 s on 4 vCPUs (Intel Xeon)."]}}